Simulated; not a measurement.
{"formula": "LaNiAuGe2", "space_group": "I-4m2", "property": "Mössbauer parameters", "of": {"nucleus": "197Au"}, "method": {"name": "r²SCAN", "program": "dft", "known_error": "Those of linear gold(I) were 11 to 38% too small, and those of square-planar gold(III) up to 1.9 mm/s off, most of all where the measured one is near zero."}, "notes": ["Spin–orbit coupling is left out, which can move the gradients at and beside Au. In our tests it moved some heavy elements' by next to nothing, and Bi's in Bi₂Se₃ by over half.", "The line was fitted to shifts from −1.47 to +2.45 mm/s, so one outside that range may be further off."], "caution": "The crystal's structure or ground state is in some doubt; see the notes after the results.", "structure": {"cell": {"a": 4.319, "c": 10.251}, "sites": [["La", "2a", 0, 0, 0], ["Ni", "2c", 0, 0.5, 0.25], ["Au", "2d", 0, 0.5, 0.75], ["Ge", "4e", 0, 0, 0.3765]], "relaxed_in": "r²SCAN", "starting_structure": "a guess, made by putting other elements into a known structure and scaling its cell"}, "values": {"sites": {"Au": {"isomer_shift_mm_per_s": null, "quadrupole_splitting_mm_per_s": -0.13, "Vzz_1e21_V_per_m2": -1.2, "asymmetry": 0, "Vzz_axis": "along c"}}}, "ground_state": {"method": "r²SCAN", "program": "dft", "energy_above_hull_meV_per_atom": 101, "magnetic_order": "none"}, "notes_on_the_results": {"notes": ["The parameters are for atoms at rest. Velocities are for the γ ray of 77.3 keV. The splitting has the sign of eQVzz, for the ground level's tabulated quadrupole moment Q of +547 mb (Stone, IAEA, INDC(NDS)-0833, 2021).", "At Au the isomer shift comes out as +2.72 mm/s.", "At Au, a coarser mesh of k-points changes the quadrupole splitting by 0.01 mm/s.", "By Löwdin's projections in the DFT code, Au's d orbitals hold 9.55 electrons, and dxy + dx²−y² − (dxz + dyz)/2 − dz² is +0.02, with z along the axis of Vzz. These counts move charge from anions to cations, so they compare only between sites with like neighbours, and to about 0.03 electron. A positive imbalance makes Vzz more positive, but uneven p orbitals, which aren't counted, often outweigh it.", "The isomer shift is against a source in Pt, from the density at the nucleus by a straight line that is fitted to the measured shifts of 12 sites. It misses those by nearly a fifth of their range, so the shift isn't given as a value.", "The remaining notes are on the crystal's structure and ground state.", "The crystal lies 101 meV per atom above another structure of this formula, one built by analogy with a form of LaNiCuGe₂, in space group P4/nmm."]}, "run_times": {"this_property": ["r²SCAN single point with electric field gradients (5 atoms, 4,096 k-points): 2.4 min on 4 vCPUs (Intel Xeon).", "r²SCAN single point with electric field gradients on a coarser k-mesh as a check (5 atoms, 2,025 k-points): 18 s on 4 vCPUs (Intel Xeon).", "r²SCAN single point (5 atoms, 972 k-points): 61 s on 4 vCPUs (Intel Xeon).", "Together these used 15 vCPU-minutes."]}}